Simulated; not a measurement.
{"formula": "V4GeC2P", "space_group": "P-6m2", "property": "optical response and colour of a metal", "method": {"name": "r²SCAN", "program": "dft", "known_error": "In our tests on 21 metals, its reflectance near 633 nm missed the measured one by 4 percentage points in the median, but by 19 to 28 in copper, TiN and AuAl₂, and in an earlier test by 38 in VN."}, "notes": ["The spectrum is that of independent particles, without local fields or spin–orbit coupling. The free electrons' damping isn't calculated, but taken as 0.1 eV. The transitions between bands are smeared by 0.1 eV, and their lifetimes, which would smooth peaks and dips, are left out.", "A reflectance is a flat surface's at normal incidence, and the colour is that of its mirror reflection in daylight. They and ε are means over polarisations. The film is free-standing and has that mean ε, and the sunlight is AM1.5G. The sphere is far smaller than the wavelength, and a value for a range is a mean over photon energy. The dip is the lowest clear local minimum from 390 to 750 nm, and its place is only rough.", "The lowest plasmon is taken as the first energy at which ε₁ rises through zero with an ε₂ under 2, or under 5 if that zero is sharp. The strongest peak of energy loss can lie far higher. Over 8 eV ε₁ often grazes zero, so the plasmon can be many eV wide, and another zero could have counted. Its energy hasn't been tested against measurement."], "values": {"unscreened_plasma_energy_of_free_electrons_eV": 4.04, "least_unscreened_plasma_energy_over_polarisations_eV": 3.8, "polarisation_of_plasmon_and_onset": "none, as they are those of the mean ε", "lowest_plasmon_eV": 22.27, "interband_onset_eV": null, "reflectance_percent": {"450 nm": 44, "550 nm": 50, "633 nm": 53, "650 nm": 54}, "permittivity_at_633_nm": {"ε1": -0.37, "ε2": 18}, "dip_in_reflectance": {"wavelength_nm": 420, "reflectance_percent": 41}, "interband_ε2": {"0.5 eV": 48, "0.75 eV": 29, "1 eV": 35, "1.25 eV": 37, "1.5 eV": 30, "2 eV": 17, "3 eV": 12, "5 eV": 14}, "plasmonic_quality_−ε1/ε2_at_633_nm": 0.02, "colour_CIELAB": {"L*": 76, "a*": 0, "b*": 6, "C*": 6}, "sunlight_absorbed_by_an_opaque_piece_percent": 44, "daylight_through_a_10_nm_film_percent": 27, "width_of_hyperbolic_range_eV": 0.0, "absorption_of_a_small_sphere_in_water_um2_per_um3": {"400 to 700 nm": 14, "700 to 1350 nm": 4.6}, "mean_interband_ε2_from_800_to_2500_nm": 35}, "structure": {"cell": {"a": 3.029, "c": 11.461}, "sites": [["V", "2g", 0, 0, 0.3567], ["V", "2h", "1/3", "2/3", 0.1699], ["Ge", "1a", 0, 0, 0], ["C", "2i", "2/3", "1/3", 0.2596], ["P", "1d", "1/3", "2/3", 0.5]], "relaxed_in": "r²SCAN", "starting_structure": "a calculated one from the Open Quantum Materials Database"}, "ground_state": {"method": "r²SCAN", "program": "dft", "energy_above_hull_meV_per_atom": 7, "magnetic_order": "none"}, "notes_on_the_results": {"notes": ["The free electrons' plasma energy is 4.04 eV (4.2 across c and 3.8 along c). The mean ε₁ first rises through zero at 0.82 eV, but with an ε₂ of 31 that is too damped to count as a plasmon. The lowest zero that is sharp, or has little loss, is the plasmon at 22.27 eV.", "Up to 8 eV, the mean ε₂ of the transitions between bands has local peaks of 37 at 1.2 eV and 17 at 3.9 eV. It is already over 1 at 0.3 eV, the lowest energy that is looked at, so no onset is given. A clear window, in which it stays under 1 just above the plasmon, is looked for only where the plasmon lies under 5 eV.", "At 633 nm, by axis, ε is 4.7 + 17i across c and −11 + 19i along c. Depending on the polarisation, it reflects 47% across c and 66% along c, a contrast of 19 points.", "The absorption of a small sphere of it in water has no strong, clear peak between 0.5 and 5 eV, but rises to 34 μm² per μm³ by 5 eV. The sphere's plasmon needs ε₁ near −3.5 and a small ε₂.", "From 1.31 eV to 2.74 eV, ε₁ is negative for one polarisation and positive for another, and that is the widest of several such stretches. But to count as hyperbolic it has to be larger in size than ε₂ in both, and no such range is 0.05 eV wide. Within that stretch it comes nearest at 2.12 eV, where ε is 6.5 + 17i across c and −7.1 + 17i along c."]}, "run_times": {"this_property": ["r²SCAN single point with independent-particle optics (8 atoms, 784 k-points, 93 bands, k·p interpolation between the k-points): 74 s on 4 vCPUs (AMD EPYC)."]}}